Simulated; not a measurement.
{"formula": "Ba2LaBiO6", "space_group": "C2/m", "property": "effective masses", "method": {"name": "r²SCAN without spin–orbit coupling or phonons, as the bare bands' conductivity masses, averaged over each edge's carriers at 300 K", "program": "The DFT code and BoltzTraP2 26.3.1"}, "notes": ["A carrier's mass is the harmonic mean over directions.", "The distance to the next band is the least at one k-point, among the states within 0.1 eV of the edge.", "Spin–orbit coupling on its heavy atoms can change the masses markedly.", "Coordinates of k are in the reciprocal axes of the conventional cell.", "The remaining notes are on the crystal's structure and ground state.", "The gap in r²SCAN is typically 20 to 30% too narrow, by our tests."], "caution": "Some of these results are doubtful; see the notes after them.", "values": {"electron_mass_mₑ": 0.5, "electron_masses_by_direction_mₑ": {"at 16° from the normal to the bc plane": 0.45, "at 16° from c": 0.53, "along b": 0.53}, "electron_density_of_states_mass_mₑ": 0.49, "effective_density_of_conduction_states_at_300_K_per_cm3": 8.5e+18, "conduction_bottom_at": "zone-boundary point k = (1, 0, 0)", "distance_to_the_next_conduction_band_eV": 3.4, "hole_mass_mₑ": 3.4, "hole_masses_by_direction_mₑ": {"at 4° from c": 2.6, "along b": 2.9, "at 4° from the normal to the bc plane": 6.2}, "hole_density_of_states_mass_mₑ": 11, "effective_density_of_valence_states_at_300_K_per_cm3": 8.6e+20, "valence_top_at": "zone-boundary point k = (0.5, 0.5, 0)", "distance_to_the_next_valence_band_eV": 0.0}, "structure": {"cell": {"a": 10.717, "b": 6.204, "c": 6.27, "beta": 125.12}, "sites": [["Ba", "4i", 0.2475, 0, 0.7392], ["La", "2a", 0, 0, 0], ["Bi", "2d", 0, 0.5, 0.5], ["O", "4i", 0.2659, 0, 0.189], ["O", "8j", 0.0427, 0.2614, 0.3097]], "relaxed_in": "r²SCAN", "starting_structure": "a calculated one from the Materials Project"}, "ground_state": {"method": "r²SCAN", "program": "dft", "energy_above_hull_meV_per_atom": 0, "magnetic_order": "none"}, "notes_on_the_results": {"on_the_method": {"known_error": "We have no test on bands as narrow as its holes', whose masses depend strongly on the functional, and whose real carriers often hop as small polarons, while in our tests the electrons' masses of 12 semiconductors were 8% off HSE06's."}}, "run_times": {"this_property": ["r²SCAN single point with band energies (10 atoms, 60 k-points, bands at 88 k-points): 17 s on 4 vCPUs (Intel Xeon).", "r²SCAN single point with band energies, 4 runs (10 atoms, 60 k-points): from 8 s (bands at 320 k-points) to 14 s (bands at 294 k-points) on 16 vCPUs, summing to 42 s.", "BoltzTraP2, band interpolation and Boltzmann transport (10 atoms, 7 bands, 608 irreducible k-points): 9 s on 4 vCPUs (Intel Xeon).", "Together these used 13 vCPU-minutes."]}}